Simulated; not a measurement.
{"formula": "CsTl2YF6", "space_group": "R-3", "property": "refractive index and optical absorption", "method": {"name": "r²SCAN by independent particles, moved to HSE06's gap, without excitons, local fields, phonons or spin–orbit coupling", "program": "dft", "known_error": "In our tests on 54 crystals with direct gaps over 1.2 eV, it missed the refractive index measured below the gap by 3% on average, while Abbe numbers were about a quarter too high, and absorption near the edge was often only half the measured."}, "notes": ["The onsets share the error of HSE06's gap. In our tests on ten halides of Tl or Pb, HSE06 without spin–orbit coupling missed the measured gap by 0.3 eV on average, either way.", "In our tests on five halides of Tl or Pb, HSE06's gap with the coupling was 0.4 to 1.0 eV narrower than the measured one.", "Coordinates of k are in the reciprocal axes of the conventional cell.", "The remaining notes are on the crystal's structure and ground state.", "The gap of a halide in r²SCAN is typically 25 to 35% too narrow, by our tests.", "With spin–orbit coupling a gap in r²SCAN is usually too narrow, so it needn't be nearer the real one than the gap without."], "caution": "Some of these results are doubtful; see the notes after them.", "values": {"refractive_index_at_long_wavelengths": 1.63, "electronic_permittivity": 2.67, "refractive_index_at_589_nm": 1.66, "refractive_index_at_589_nm_by_polarisation": {"across c": 1.65, "along c": 1.67}, "birefringence_at_long_wavelengths": 0.021, "birefringence_at_589_nm": 0.023, "abbe_number": 38, "onset_of_direct_absorption_at_1_per_μm_eV": 5.88, "onset_above_band_gap_eV": 0.24, "onset_of_direct_absorption_at_10_per_μm_eV": 6.0, "direct_absorption_at_589_nm_per_μm": 0, "efficiency_of_an_ideal_solar_cell_0.5_μm_thick_by_direct_absorption_percent": 0.0}, "structure": {"cell": {"a": 7.024, "c": 15.677}, "sites": [["Cs", "3a", 0, 0, 0], ["Tl", "6c", 0, 0, 0.2717], ["Y", "3b", 0, 0, 0.5], ["F", "18f", 0.0069, 0.2468, 0.5862]], "relaxed_in": "r²SCAN", "starting_structure": "a calculated one from the Alexandria database"}, "ground_state": {"method": "r²SCAN", "program": "dft", "energy_above_hull_meV_per_atom": 49, "magnetic_order": "none"}, "notes_on_the_results": {"notes": ["Every transition is moved up by 0.72 eV, which makes the least direct gap 5.88 eV, as in HSE06. The band gap in HSE06 is 5.64 eV, and without phonons nothing is absorbed between the two.", "The transition across r²SCAN's least direct gap, at a point near k = (0.01, 0.42, 1.06), is allowed: its Kane energy 2|p|²/m is 1.42 eV, as a mean over polarisations (1.3 across c and 1.6 along c). Another strong transition lies only 0.11 eV higher, and isn't counted.", "Up to 13 eV, the mean ε₂, smoothed by 0.1 eV, has peaks of 3.5 at 6.9 eV, 2.7 at 7.5 eV, 2.4 at 9.2 eV and 2.2 at 10.6 eV.", "Spin–orbit coupling, which is left out, narrows the least direct gap by 0.20 eV, and may move the onsets by as much."]}, "run_times": {"this_property": ["HSE06 single point with band energies (10 atoms, 3×3×3 k-mesh, bands at 5 k-points): 14 s on 16 vCPUs (Intel Xeon).", "r²SCAN single point with independent-particle optics (10 atoms, 80 k-points, 92 bands, k·p interpolation between the k-points): 38 s on 4 vCPUs (Intel Xeon).", "r²SCAN single point with independent-particle optics (10 atoms, 80 k-points, 1 k-point for the optics, 30 empty bands): 13 s on 4 vCPUs (Intel Xeon).", "Together these used 7.1 vCPU-minutes."]}}